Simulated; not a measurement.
{"formula": "BaMg10Ag2", "space_group": "Fmmm", "property": "electric field gradients and quadrupole couplings", "method": {"name": "r²SCAN", "program": "dft", "known_error": "In our tests on 74 crystals, 83 quadrupole couplings of various elements lay typically 10% from the measured ones, and within 25% four times in five, though small ones can be far off."}, "notes": ["The gradients are for atoms at rest. Vzz is the tensor's principal value of largest size. A coupling is the size of eQVzz/h, for the isotope's tabulated quadrupole moment Q (Stone, IAEA, INDC(NDS)-0833, 2021). A site's number counts its element's sites in the structure's order."], "caution": "Some of these results are doubtful; see the notes after them.", "values": {"sites": {"Ba": {"Vzz_1e21_V_per_m2": 3.88, "asymmetry": 0.08, "isotope": "137Ba", "quadrupole_coupling_size_MHz": 22.1, "highest_NQR_line_MHz": 11.1}, "Mg1": {"Vzz_1e21_V_per_m2": 0.24, "asymmetry": 0.97, "isotope": "25Mg", "quadrupole_coupling_size_MHz": 1.17, "highest_NQR_line_MHz": 0.312}, "Mg2": {"Vzz_1e21_V_per_m2": -0.82, "asymmetry": 0.62, "Vzz_axis": "at 30° to its shortest bond (to Ag)", "isotope": "25Mg", "quadrupole_coupling_size_MHz": 3.96, "highest_NQR_line_MHz": 1.12}, "Mg3": {"Vzz_1e21_V_per_m2": -0.33, "asymmetry": 0.24, "Vzz_axis": "at 33° to its shortest bond (to Ag)", "isotope": "25Mg", "quadrupole_coupling_size_MHz": 1.59, "highest_NQR_line_MHz": 0.471}, "Ag": {"Vzz_1e21_V_per_m2": -3.49, "asymmetry": 0.27}}}, "structure": {"cell": {"a": 5.765, "b": 14.499, "c": 14.811}, "sites": [["Ba", "4a", 0, 0, 0], ["Mg", "8e", 0.25, 0.25, 0], ["Mg", "16m", 0, 0.107, 0.3821], ["Mg", "16m", 0, 0.171, 0.1815], ["Ag", "8d", 0.25, 0, 0.25]], "relaxed_in": "r²SCAN", "starting_structure": "a calculated one from the Alexandria database"}, "ground_state": {"method": "r²SCAN", "program": "dft", "energy_above_hull_meV_per_atom": 38, "magnetic_order": "none"}, "notes_on_the_results": {"notes": ["At Mg1, a coarser mesh of k-points changes the gradient by 15%.", "At Mg3, a coarser mesh of k-points changes the gradient by 15%.", "At Ba and Ag, a coarser mesh of k-points may change the gradient by up to a quarter, or by 0.04 × 10²¹ V/m² where it is small.", "Where the asymmetry is near 1, Vzz's sign and axis say little."]}, "run_times": {"this_property": ["r²SCAN single point with electric field gradients, 2 runs (13 atoms): 11 s (320 k-points) and 17 s (648 k-points) on 16 vCPUs (AMD EPYC)."]}}